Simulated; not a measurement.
{"formula": "Rb2SnBr6", "space_group": "Fm-3m", "property": "relaxed structure and ground state", "method": {"name": "r²SCANh", "program": "dft", "in_general": "The crystal is relaxed with density functional theory in a plane-wave PAW code, using r²SCANh, a hybrid of r²SCAN with a tenth of exact exchange, with spin. DFT starts from a learned potential's guess (PET-MAD or PET-OMat) where that lies near the starting structure, and from the starting structure too where the guess goes far. A few collinear magnetic orders are tried wherever a moment survives, and the relaxation keeps the starting symmetry unless such an order lowers it. All this is at 0 K, for perfectly ordered crystals, without zero-point energy, spin–orbit coupling, a Hubbard U or long-range dispersion forces. Here r²SCAN relaxes each crystal first and searches its magnetic orders. r²SCANh then relaxes it again on a coarser k-mesh, and its energy is corrected to the usual mesh by the change that r²SCAN shows between the two. That leaves an error of about 2 meV per atom in an insulator, and up to 20 in a metal. Where both functionals give a crystal no moments and a gap of over 0.15 eV, and r²SCAN shows that the coarser mesh displaces its structure, that is corrected in the same way."}, "structure": {"cell": {"a": 10.748}, "sites": [["Rb", "8c", 0.25, 0.25, 0.25], ["Sn", "4a", 0, 0, 0], ["Br", "24e", 0.243, 0, 0]], "relaxed_in": "r²SCANh", "starting_structure": "a calculated one from the Materials Project", "before_relaxation": {"space_group": "Fm-3m", "cell": {"a": 10.782}, "sites": [["Rb", "8c", 0.25, 0.25, 0.25], ["Sn", "4a", 0, 0, 0], ["Br", "24e", 0.2432, 0, 0]]}}, "values": {"volume_Å3_per_atom": 34.49, "density_g_per_cm3": 4.11, "formation_energy_eV_per_atom": -1.418, "band_gap_eV": 2.38, "least_direct_gap_eV": 2.38, "magnetic_order": "none"}, "notes_on_the_results": {"notes": ["Relaxed Rb₂SnBr₆: space group Fm-3m, 9 atoms in the primitive cell, 34.49 Å³ per atom, 4.11 g/cm³", "Neighbours: Rb has 12 Br at 3.80 Å [RbBr₁₂ cuboctahedron]. Sn has 6 Br at 2.61 Å [SnBr₆ octahedron]. Br has 1 Sn at 2.61 Å and 4 Rb at 3.80 Å.", "Formation energy: −1.418 eV per atom, from bcc Rb (space group Im-3m), grey Sn (space group Fd-3m) and solid Br₂ (space group Cmce).", "Magnetism: no moments.", "r²SCAN had relaxed the crystal to 34.62 Å³ per atom.", "Band gap (r²SCANh): 2.38 eV, direct, at Γ. On this structure r²SCAN's gap is 1.75 eV, and direct."]}, "run_times": {"this_calculation": ["r²SCAN single point, 4 runs (9 atoms): from 5 s (5×5×5 k-mesh) to 16 s (3×3×3 k-mesh, spin-polarised) on 4 vCPUs, summing to 40 s.", "r²SCAN relaxation (9 atoms, 3×3×3 k-mesh, 5 steps): 4 s on 4 vCPUs (Intel Xeon 6975P-C).", "r²SCANh relaxation (9 atoms, 16 k-points, 4 steps): 17 s on 16 vCPUs (Intel Xeon).", "r²SCAN single point with band energies, 2 runs (9 atoms, 3×3×3 k-mesh): 5 s (bands at 2 k-points) and 7 s (bands at 20 k-points) on 4 vCPUs (AMD EPYC).", "r²SCANh single point (9 atoms, 3×3×3 k-mesh): 8 s on 16 vCPUs (Intel Xeon).", "Together these used 10 vCPU-minutes."]}}